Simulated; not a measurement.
{"formula": "LaZnF5", "space_group": "C2/c", "property": "lattice thermal conductivity", "of": {"temperature_K": 300}, "method": {"name": "the phonons' Boltzmann equation with three-phonon, four-phonon and isotope scattering, and wave-like tunnelling between branches, on forces from r²SCAN", "program": "The DFT code, phono3py 4.13 and FourPhonon 1.3, with our own scripts for the force constants", "known_error": "In our tests near 300 K, some in PBEsol, crystals that were too anharmonic for this method or had imaginary modes came out at 0.3 to 4 times the measured value."}, "notes": ["The crystal is taken as perfectly ordered, and any mixing of its elements on one kind of site, as in a solid solution, would usually lower the conductivity, and greatly if their masses differ widely.", "An element's sites are numbered in the order in which the structure lists them.", "Wavevectors q are in the reciprocal axes of the conventional cell.", "The remaining notes are on the crystal's structure and ground state.", "The gap of a halide in r²SCAN is typically 25 to 35% too narrow, by our tests."], "caution": "Some of these results are doubtful; see the notes after them.", "values": {"conductivity_W_per_m_K": null}, "structure": {"cell": {"a": 9.331, "b": 6.761, "c": 7.967, "beta": 115.22}, "sites": [["La", "4e", 0, 0.443, 0.25], ["Zn", "4a", 0, 0, 0], ["F", "4e", 0, 0.0861, 0.25], ["F", "8f", 0.0106, 0.304, 0.9692], ["F", "8f", 0.2307, 0.0219, 0.6181]], "relaxed_in": "r²SCAN", "starting_structure": "a calculated one from the Alexandria database"}, "ground_state": {"method": "r²SCAN", "program": "dft", "energy_above_hull_meV_per_atom": 103, "magnetic_order": "none"}, "notes_on_the_results": {"notes": ["The conductivity isn't settled, since at 300 K the calculated widths of its phonons are on average 13.4% of their frequencies, and we trust this perturbation theory only up to 8%. Without four-phonon scattering, whose calculated rates are unsure once they are so high, the mean width would be 8.0%. The fitted force constants give no imaginary phonon.", "The solution itself came to 1.28 W/(m K), as a mean over directions. That and the figures below may be far off, and count as no values. In our tests, crystals that were too anharmonic mostly came out at 0.4 to 0.9 times their measured conductivities, but CuI at 4 times. The force constants were fitted to the forces in 100 randomly displaced supercells, with Born charges found by perturbation theory with r²SCAN.", "By direction, the solution came to 1.61 W/(m K) along a, 0.99 along b and 1.18 along c, and its principal values are 0.99, 1.18 and 1.68. The lowest lies along b.", "The heat capacity is 2.27 MJ/(m³ K). In displacements as large as classical thermal motion's, the cubic forces are 22% of the harmonic ones. The strongest bonds set that figure, which says little of a loosely held atom. Over all the modes, most of which carry little heat, the phonons' widths are on average 13.4% of their frequencies, and would be 8.0% without four-phonon scattering. Four-phonon collisions make 33% of the scattering of those that carry the heat.", "Half of the heat is carried by phonons below 81 cm⁻¹, and nine tenths below 377, in a spectrum that reaches 579. Half is carried by free paths of over 0.96 nm, in modes that hold 5.9% of the heat capacity. Half is carried by phonons that are faster than 2.3 km/s, and half by those that live longer than 0.42 ps. These medians follow whichever modes still carry the heat, so more scattering can raise them.", "By frequency, in steps of 50 cm⁻¹ from zero, the shares of the heat are 33, 23, 9, 7, 7, 5, 3, 4, 3 and 4%, with 1% above 500. By branch, counted from the lowest at each wavevector, the first 6 carry 14, 13, 8, 8, 4 and 3%, and the other 36 together 49%.", "These are the 8 modes with the largest shares of the heat on this mesh of 630 wavevectors, each with its number of equivalent wavevectors, its frequency, speed and lifetime, and their joint share: branch 2 at q = (0, 0, 1/7), ×2, 22 cm⁻¹, 6.5 km/s, 4.2 ps, 2.8%; branch 4 at q = (0, 0, 1/7), ×2, 33 cm⁻¹, 5.0 km/s, 4.3 ps, 1.7%; branch 2 at q = (0, 1/9, 1/7), ×4, 23 cm⁻¹, 6.1 km/s, 1.5 ps, 1.5%; branch 1 at q = (0, 2/9, 1/7), ×4, 28 cm⁻¹, 5.0 km/s, 2.5 ps, 1.3%; branch 1 at q = (1/5, 1/9, 0), ×4, 18 cm⁻¹, 2.3 km/s, 8.3 ps, 1.2%; branch 4 at q = (1/5, 0, −1/7), ×2, 40 cm⁻¹, 6.2 km/s, 1.8 ps, 1.2%; branch 3 at q = (2/5, 0, −1/7), ×2, 37 cm⁻¹, 4.8 km/s, 3.5 ps, 0.9%; branch 1 at q = (0, 0, 1/7), ×2, 16 cm⁻¹, 2.6 km/s, 8.1 ps, 0.9%. The modes nearest Γ also stand for the longer waves that the mesh misses, so their shares, and those of the lowest frequencies, depend on the mesh. The four-phonon rates are sampled at random, so the lifetime and share of a mode that is scattered mostly that way can be far off.", "It would be 41% higher without four-phonon scattering, the same with one isotope of each element, and 1% lower by relaxation times, which treat every collision as resisting the flow. Tunnelling between modes gives 48% of it, or 0.61 W/(m K), which is left out of the shares of the heat above. Our own correction for the longest sound waves, which phono3py's mesh samples poorly, gives 3% of the conductivity. In grains of 100 nm, whose walls scatter every phonon, it is 1.26 W/(m K), or 98% as much. That includes 0.61 W/(m K) of tunnelling, which was calculated again with the walls' scattering added to the modes' widths. Of the heat in those grains, tunnelling aside, half is carried below 86 cm⁻¹ and nine tenths below 381, and the lowest three branches carry 34%. With tunnelling, the conductivity within such a grain is 1.57 W/(m K) along a, 0.97 along b and 1.15 along c. Tunnelling isn't calculated again for the mean values without four-phonon scattering and with one isotope of each element, but is held at 0.61 W/(m K).", "By the fitted force constants, the lowest optical mode at Γ is 25 cm⁻¹, with 100% of its kinetic energy on F (54% on F3 and 42% on F2); and the lowest mode of the waves that double the cell, at the zone-boundary point q = (1, 0, 0), is 26 cm⁻¹, moving the atoms mostly along c, with 55% of its kinetic energy on La, 23% on F (13% on F2) and 22% on Zn. Under 40 cm⁻¹ the fit can be off by tens of cm⁻¹, and can hide a weak instability. A mode can be low because its atoms are heavy, so these shares needn't show which atom is held most loosely.", "At 300 K its phonons are strongly damped. Heat then also shifts their frequencies, which is left out, and can change the value by a third or more.", "A separate calculation of its harmonic spectrum, by frozen waves, found no imaginary mode at its own wavevectors."]}, "run_times": {"this_property": ["Drawing of randomly displaced supercells: 2 s on 4 vCPUs (AMD EPYC).", "r²SCAN single point, 22 runs: from 17 s (42 atoms, 4 k-points) to 40 s (42 atoms, 2×2×2 k-mesh) on 4 vCPUs (Intel Xeon), summing to 10 min.", "r²SCAN single point, 82 runs: from 5 s (42 atoms, 12 k-points) to 41 s (70 atoms, 6 k-points) on 16 vCPUs, summing to 18 min.", "r²SCAN DFPT permittivity and Born charges with their ground state (14 atoms, 48 k-points, further k-points of its own for the field's response): 14 s on 16 vCPUs (Intel Xeon).", "phono3py and FourPhonon, phonon Boltzmann transport with three-phonon scattering and randomly sampled four-phonon processes, after a fit of force constants to given forces (14 atoms, 630 three-phonon q-points): 7.2 min on 16 vCPUs (AMD EPYC).", "Together these used 7.4 vCPU-hours."]}}